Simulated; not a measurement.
{"formula": "Eu2O3", "space_group": "P-3m1", "property": "magnetic ordering temperature, exchange couplings and magnons", "method": {"name": "r²SCAN+U (U = 5.4 eV on Eu) linear response, with a classical Monte Carlo", "program": "The DFT code and UppASD 6.0.2", "known_error": "Our tests had too few crystals with such spins to give its error."}, "notes": ["These values belong to the calculated collinear order, which may well not be the real one, and another order would have others.", "The spins are turned slightly, with all the electrons free to relax, and the energy is mapped on E = −Σ J e·e over pairs of unit vectors, so a positive J favours parallel spins.", "The response is on a k-mesh of 288 points, with 62 empty bands and a smearing of 0.05 eV.", "The Curie–Weiss temperature is much rougher than an ordering temperature, and can have the wrong sign where couplings compete.", "With the same couplings, quantum spins S would have mean-field and Curie–Weiss temperatures (S + 1)/S times as large as these classical ones.", "The model leaves out the spins' dipolar energy, which matters where they order at a few kelvin.", "With a U the couplings and magnons may still be too strong. Classical spins order too low, which can hide that in the temperature.", "The remaining notes are on the crystal's structure and ground state.", "A real form can lie above another if it is made at high pressure or temperature. DFT can also misrank two forms, as r²SCAN puts rutile above anatase, and hcp Co above bcc.", "r²SCAN puts Eu's filled 4f levels too high, which narrows the gap of a compound of divalent Eu or closes it, and its volume can be 5% too small. It also binds trivalent Eu too weakly, by about 0.6 eV for each Eu atom beyond its usual error, in our test against measurement.", "Beside the open 4f shell of trivalent Ce, Eu or Yb, the gap in r²SCAN usually opens at the 4f levels, and was 4 to 8 times too narrow in our tests on five oxides.", "r²SCAN can choose the wrong magnetic order, or give one to a crystal that really has none."], "caution": "Some of these results are doubtful; see the notes after them.", "structure": {"cell": {"a": 3.765, "c": 5.84}, "sites": [["Eu", "2d", "1/3", "2/3", 0.2438], ["O", "1a", 0, 0, 0], ["O", "2d", "1/3", "2/3", 0.6494]], "relaxed_in": "r²SCAN", "starting_structure": "a calculated one from the Materials Project"}, "values": {"curie_temperature_K": null}, "ground_state": {"method": "r²SCAN", "program": "dft", "energy_above_hull_meV_per_atom": 26, "magnetic_order": "ferromagnetic"}, "notes_on_the_results": {"notes": ["None of the figures below is given as a value, since its Eu has the moment of the trivalent ion, whose real orbital moment cancels its spin, so that the real crystal may lack the model's spins on Eu.", "In this calculation it is an insulator. Its spins are Eu 6.00 μB, with what they induce around them.", "The chief couplings in meV, each with the first atom's number of such neighbours: Eu–Eu +0.72 (3 at 3.58 Å), −0.22 (3 at 3.70 Å), +0.19 (6 at 3.77 Å), −0.21 (3 at 5.20 Å).", "All of one atom's couplings add up to: Eu +2.09 meV. The model fades them out between 7 and 14 Å, and each sum is of the faded ones, though the chief couplings are given whole.", "Cooled in UppASD, the model ends in another collinear order, 0.56 meV per spin below this order. That gain is 34.8% of the cooled state's energy. In that state the Eu–Eu pairs at 3.70 Å that are parallel in this order have a mean cosine of −1.00, and the Eu–Eu pairs at 6.95 Å that are parallel in this order have a mean cosine of −1.00.", "In a classical Monte Carlo (UppASD) the cooled state orders at 8.2 K, against 12 K in mean field. That state isn't the collinear order that was calculated. Couplings from small turns may not hold so far from the calculated order, so they suggest only that turning some spins would lower it. The Curie–Weiss temperature is +8.1 K.", "In our tests this response put near neighbours' couplings up to about 4 meV too far in favour of the order that it started from. With couplings as weak as these, that can decide whether the order is stable, and raise its temperature and its magnons' energies and speeds.", "The remaining notes are on the crystal's structure and ground state.", "The crystal lies 26 meV per atom above another structure of this formula, a measured one (COD 2300536) in space group Ia-3.", "Its Eu has a moment of about 6 μB, which marks it as trivalent, or nearly so. The real trivalent ion has no moment in its ground state, since its orbital moment, which is left out here, cancels its spin. r²SCAN also puts its one empty majority-spin 4f level at or just above the Fermi level, which closes any real gap or makes it far too narrow."]}, "run_times": {"this_property": ["r²SCAN+U single point (5 atoms, 240 k-points, spin-polarised, light settings): 6 s on 4 vCPUs (AMD EPYC).", "r²SCAN+U single point with exchange couplings (5 atoms, 288 k-points, spin-polarised): 44 s on 16 vCPUs (AMD EPYC).", "UppASD, classical Heisenberg Monte Carlo temperature scan with the model's ground state (2 spins and 319 couplings per cell, supercells of some thousands of spins): 26 s on 16 vCPUs (Intel Xeon).", "Together these used 19 vCPU-minutes."]}}